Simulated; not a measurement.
{"formula": "KNa2PuBr6", "space_group": "R3", "property": "relaxed structure and formation energy", "method": {"name": "r²SCAN+U (U = 1 eV on Pu)", "program": "dft", "known_error": "On 18 oxides and halides of Np and Pu in our tests, each left out of the fit of its elements' energies, it missed measured formation enthalpies by 0.04 eV per atom on average, but, partly against estimated enthalpies, it put some halides 0.05 to 0.27 too low."}, "notes": ["A learned potential took the relaxation's first steps, and DFT finished it. No distortion of lower symmetry was looked for, except any that an order of spins or orbitals brings, so the crystal may be unstable against one.", "The values with spin–orbit coupling rest on a further run, with no atom moved and the spins started along c. All the others leave it out.", "The hull is built from a list of measured and predicted phases of these elements, in the same method. Most of those were relaxed by a learned potential and then loosely by DFT, which in a few left the potential's cell as it was.", "The energies of the metals with a U, and of O₂, F₂ and Cl₂, each have a shift that is fitted to measured formation enthalpies.", "The density takes Pu's mass number as 244.", "A label such as Na1 counts that element's sites, in the structure's order.", "The formation energy is relative to bcc K, bcc Na, Pu's fitted energy and solid Br₂.", "Our list of phases has no other structure of this formula, so none was compared.", "The moments on plutonium are the spins alone, without the orbital moment, which opposes the spin and is usually as large or larger. The real moments on plutonium, and their order, may be quite different, or they may vanish. With five 5f electrons plutonium's real moment is about 1 μB at most, and with six it is zero, so a larger spin here doesn't mean a larger real moment.", "Plutonium has no stable isotope, so this crystal is radioactive.", "The formation energy isn't corrected for spin–orbit coupling.", "In our tests on NpO₂ and PuO₂, the gap in r²SCAN+U was 0.9 to 1.4 eV too narrow (against the measured gaps in McCleskey et al., J. Appl. Phys. 113, 013515, 2013).", "With spin–orbit coupling a gap in r²SCAN+U is usually too narrow, so it needn't be nearer the real one than the gap without.", "r²SCAN+U can choose the wrong magnetic order, or give one to a crystal that really has none."], "caution": "Some of these results are doubtful; see the notes after them.", "structure": {"cell": {"a": 7.563, "c": 20.642}, "sites": [["K", "3a", 0, 0, 0], ["Na", "3a", 0, 0, 0.1969], ["Na", "3a", 0, 0, 0.7086], ["Pu", "3a", 0, 0, 0.5152], ["Br", "9b", 0.0095, 0.3297, 0.1106], ["Br", "9b", 0.0656, 0.7117, 0.2724]], "relaxed_in": "r²SCAN+U (U = 1 eV on Pu)", "before_relaxation": {"source": "a calculated one from the Alexandria database", "space_group": "R3", "cell": {"a": 7.619, "c": 21.048}, "sites": [["K", "3a", 0, 0, 0], ["Na", "3a", 0, 0, 0.1971], ["Na", "3a", 0, 0, 0.7092], ["Pu", "3a", 0, 0, 0.516], ["Br", "9b", 0.016, 0.3354, 0.1107], ["Br", "9b", 0.0682, 0.7103, 0.2718]]}}, "values": {"formation_energy_eV_per_atom": -1.912, "energy_above_hull_meV_per_atom": 22, "band_gap_eV": 2.02, "gap_is_direct": true, "least_direct_gap_eV": 2.02, "density_g_per_cm3": 3.94, "volume_Å3_per_atom": 34.08, "magnetic_order": "ferromagnetic", "kind_of_order_is_decided_in_this_method": false, "net_moment_μB_per_formula_unit": 5.0, "band_gap_with_spin_orbit_eV": 1.86, "dimensions_of_bonding": 3, "is_polar": true, "nearest_neighbours_Å": {"Pu–Br": 2.9, "Na–Br": 2.92, "K–Br": 3.2}, "neighbours": {"K": "6 Br (3 at 3.20 and 3 at 3.35 Å) [KBr₆ octahedron, angles 79 to 106°]", "Na1": "6 Br (3 at 2.92 and 3 at 3.04 Å) [NaBr₆ octahedron, angles 82 to 96°]", "Na2": "6 Br (3 at 2.97 and 3 at 3.07 Å) [NaBr₆ octahedron, angles 77 to 99°]", "Pu": "6 Br at 2.90 Å [PuBr₆ octahedron, angles 83 to 97°]", "Br1": "1 Pu at 2.90 Å, 2 Na at 2.97 and 3.04 Å and 1 K at 3.35 Å", "Br2": "1 Pu at 2.90 Å, 2 Na at 2.92 and 3.07 Å and 1 K at 3.20 Å"}, "shortest_distances_of_other_pairs_Å": {"Na–Pu": 3.99}, "lowest_mixture_of_other_formulas": [{"formula": "NaBr", "space_group": "Fm-3m", "share_of_atoms": 0.4, "formation_energy_eV_per_atom": -1.807, "structure_is_from": "the Materials Project"}, {"formula": "K2PuBr5", "space_group": "Pnma", "share_of_atoms": 0.4, "formation_energy_eV_per_atom": -2.038, "structure_is_by_analogy": true}, {"formula": "PuBr3", "space_group": "C2/m", "share_of_atoms": 0.2, "formation_energy_eV_per_atom": -1.983, "structure_is_from": "the Materials Project"}], "energy_above_that_mixture_meV_per_atom": 22}, "notes_on_the_results": {"notes": ["Through its 6 Br, Na1 shares edges with 3 Pu, and corners with 6 Na (Na–Br–Na 129 to 145°). Through its 6 Br, Na2 shares a face with 1 Pu, and corners with 6 Na (Na–Br–Na 129 to 145°) and 3 Pu. Through its 6 Br, Pu shares a face with 1 Na, edges with 3 Na, and corners with 3 Na. That count leaves out K.", "The magnetic order is undecided, since the lowest states are too close to rank with confidence. The spins lie 7.6 Å or more apart and hardly couple, so they would be paramagnetic at all but the lowest temperatures.", "An order of the f orbitals shifts atoms by up to 0.03 Å, which is averaged out in the structure that is given. Before that averaging, Pu has 6 Br (4 at 2.89, 1 at 2.91 and 1 at 2.92 Å).", "Occupations of the f shells' natural orbitals, out of 1 for each spin, with U = 1 eV on Pu: Pu, majority 1.00 × 2, 0.99 × 3, 0.07 × 2 and minority 0.04 × 2, 0.03, 0.01 × 3, 0.00. These 5f orbitals are found without spin–orbit coupling, which would mix them, so the real states are combinations of them.", "The electrons with a U may settle in several states, and this is the lowest that a search found in this cell. The orbitals with a U have less symmetry than the starting structure, and the atoms were free to follow.", "The band gap is direct, at the zone-boundary point k = (0, 0.5, 1). Both edges of the gap belong to the majority spin. The valence bands are as high at the zone-boundary point k = (0.5, 0, 0.5), to within 0.01 eV. Here k is in the reciprocal axes of the conventional cell."]}, "run_times": {"relaxation_and_ground_state": ["The learned potential PET-OMat, first guess at the structure, which DFT may not use (10 atoms): 7 s on 4 vCPUs (AMD EPYC).", "r²SCAN+U single point, 14 runs (10 atoms, spin-polarised): from 50 s (3×3×3 k-mesh, light settings) to 9.1 min (3×3×3 k-mesh) on 4 vCPUs (Intel Xeon), summing to 25 min.", "r²SCAN+U single point, 7 runs (20 atoms, 18 k-points, spin-polarised, light settings): 21 to 42 s each on 16 vCPUs (Intel Xeon), summing to 3.4 min.", "r²SCAN+U search for the lowest filling of the orbitals, 3 runs (10 atoms, spin-polarised, light settings): from 30 s to 2.8 min (both of those: 8 k-points) on 4 vCPUs (Intel Xeon), summing to 5.5 min.", "r²SCAN+U relaxation, 6 runs (spin-polarised): from 1.9 min (10 atoms, 3×3×3 k-mesh, 6 steps) to 6.2 min (20 atoms, 72 k-points, 2 steps) on 16 vCPUs (Intel Xeon), summing to 24 min.", "r²SCAN+U single point with band energies, 3 runs (10 atoms, spin-polarised): from 34 s (3×3×3 k-mesh, bands at 19 k-points) to 3.0 min (144 k-points, bands at 125 k-points) on 16 vCPUs (Intel Xeon), summing to 5.7 min.", "r²SCAN+U+SOC single point with band energies, 2 runs (10 atoms, 3×3×3 k-mesh): 2.9 min (bands at 19 k-points) and 14 min (with a search for the band edges over many further k-points) on 16 vCPUs (Intel Xeon).", "Together these used 15 vCPU-hours."]}}